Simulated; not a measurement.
{"subject": "A step of wet etching: the Ge–Si bond of Ge(SiH₃)(OH)₂–SiH₃, attacked in water by water, helped by F⁻, with 3 further water molecules", "context": "The cluster is a free molecule that stands for one site of SiGe, with no lattice to hold it. The etchant is met in ammonium fluoride. Clusters and etchants are crossed systematically, so this needn't be a workable etch, and one step's rate isn't a film's etch rate.", "cluster_smiles": "[OH][Ge:1]([OH])([SiH3])[SiH3:2]", "etchant_smiles": "[OH2:3].[F-]", "numbered_atoms": "1 is the centre, 2 leaves it, and 3 or an atom like it attacks. Protons on N, O, S and halogens are free to move, so the names are of the starting forms.", "total_charge": -1, "method": {"search": "A learned potential (OrbMol-v2), with a correction for the solvent that we fitted to DFT, searched at random for the complexes, intermediates and saddles, with protons passing directly or by way of the other molecules. It kept only paths on which the named etchant breaks the named bond, though a water may bind the centre too, and which leave the cluster's other bonds whole. So an attack by another of the molecules, on another bond or on a capping group may be faster. Most of that search ran on a quicker network that we taught to copy the potential, which then refined the lowest. All structures are closed shells, so no path by way of radicals, or of the solid's own electrons and holes, was searched.", "structures_and_vibrations": "B3LYP-D4 in PySCF, in a C-PCM continuum of water with SMD's radii (but at least 2 Å for metals), then converged the lowest candidates, followed each saddle downhill to both its ends by relaxations in short steps, and gave the vibrations, by differences of its forces. Its basis is def2-SVP on H to F, and def2-TZVP on heavier atoms without the main groups' f functions, with diffuse functions on N, chalcogens and halogens. Every structure, vibration and energy here is from DFT or beyond. ", "energies": "Final energies are single points by PySCF, in the def2-TZVPD basis with density fitting, in SMD's continuum of water at 25 °C, with SMD18's radii for Br and I and at least 2 Å for each metal. Elements past Kr have def2's scalar-relativistic core potentials, and there is no other relativity, no spin–orbit coupling and no counterpoise correction. The second continuum is C-PCM, with 1.2 times the van der Waals radii (1.32 Å for H, and at least 2.4 Å for metals) and no surface tensions. The values in a vacuum are on the same structures. There most ions with two or more negative charges don't bind their last electrons, which only the basis holds in. CCSD(T) is a composite estimate of its basis limit in a vacuum, with ωB97M-V's solvation energy added: Hartree–Fock in quadruple zeta, MP2's correlation extrapolated from triple and quadruple zeta (both by PySCF), and Psi4's DLPNO-CCSD(T) less its local MP2 in triple zeta, with its normal cut-offs, but for a tight one on pairs and looser ones on triples. The bases are jun-cc-pV(n+d)Z for H, B to F and Al to Cl, cc-pwCVnZ for the d block, and aug-cc-pwCVnZ less its highest diffuse shell for the heavier p block, with core potentials from Cu on. The d block's outer cores and the heavier p block's d shells are correlated, and other cores are frozen. On 14 small reactions of ours, the local approximation was 0.014 eV (0.6% of their mean size) from canonical CCSD(T) on average, and at most 0.04 eV (3%), and bound every complex a little too weakly.", "charges_and_bond_orders": "Charges, Wiberg's bond orders (both in intrinsic atomic orbitals) and frontier levels are ωB97M-V's in SMD. Atoms are numbered by their lines in that point's own structure, and angles are in degrees.", "free_energies": "A free energy adds to each method's energy the zero-point and thermal terms of a rigid rotor and harmonic oscillator, with Grimme's free-rotor entropy for soft modes, at 1 mol/L. Each state is the lowest arrangement that was found for it, with no symmetry number or entropy of conformers, so values are for one bond. Changes of conformer and of hydrogen bonds, the moves of protons away from an intermediate's centre or within the reactants' and products' complexes, and a metal's uptake of water are all taken to be fast.", "barriers_and_rates": "The barrier is the largest rise in free energy along the path, from the separate reactants, their complex, or any intermediate that is reached before that rise's top. B3LYP-D4, with estimated thermal terms, judges which minima off the path are so reached. But where such a minimum seemed deep enough to raise the barrier, and its way in lay within about 30 kJ/mol of that top, ωB97M-V at 25 °C settles it for all methods. Every method's barrier is along the path that is lowest by ωB97M-V, which needn't be its own lowest. Rates are Eyring's, with no tunnelling or recrossing. The continuum is that of pure water at 25 °C at every temperature, which is a rough stand-in for a hot or concentrated bath, and its own entropy is counted in the energy. Bringing molecules together costs a gas's entropy here, so a barrier from the separate reactants probably grows too fast with temperature, by roughly 15 kJ/mol in 100 K, and these rates give no reliable activation energy."}, "known_errors": "These calculations missed their check against measurements, in every method. On 31 measured rates of molecules in water, ωB97M-V's barriers are 13 kJ/mol (17%) off on average, which is over a hundredfold in rate. It orders 49 of 53 clearly different pairs of molecules' rates rightly, but its differences are about as far off as the measured ones are large. Against 19 etch rates of Si, Ge and their compounds, each taken as one site's barrier, it's 27 kJ/mol (30%) off, and orders only 16 of 21 clear pairs rightly, so it doesn't predict selectivities. Its 22 activation energies are 30 kJ/mol (51%) too low on average. No molecule tested an oxidation, fluoride's attack on Si, or any bond of Si or Ge but Si–O, and nothing tested HfO₂, ZrO₂, a low-k film or any III–V compound but AlN. For bonds of Ge, ωB97M-V rightly makes SiGe slower than Si in TMAH, but with a barrier 40 kJ/mol (46%) too high. That of Ge in H₂O₂ is 57 (83%) too high, which wrongly makes it slower than Si there, though it really etches far faster. Water's own path also runs in such a bath, so a barrier above water's doesn't mean that this etchant slows the step. In our own tests, three new searches in place of the one, with an earlier and less thorough way of following them up, moved 102 barriers by 4 kJ/mol (6%) on average, 13 of them by over 10, and by at most 26. Converging and vibrating the structures again in a triple-zeta basis on every atom moved 21 smaller cases' barriers by 1.2 kJ/mol (1.4%) on average, and by at most 4. The forces leave out the grid's response. Adding it, on a finer grid, moved 34 structures' free energies by 0.3 kJ/mol on average (0.4% of a typical barrier), and by at most 3.", "separate_reactants": {"about": "The zero of every level is the cluster alone at 1 mol/L, and the etchant together with its waters at 1 mol/L, each in the continuum. The etchant's waters are arranged as in a further search, for forms with fewer hydrogen bonds, whose softer vibrations lower the free energy. ", "cluster": {"centre": "Ge2", "centre's_charge": 0.85, "centre's_neighbours": [{"atoms": "Ge2–Si5", "group": "SiH₃, which leaves", "length_ang": 2.409, "bond_order": 0.93, "charge": 0.41}, {"atoms": "Ge2–O1", "group": "OH", "length_ang": 1.83, "bond_order": 0.74, "charge": -0.89, "hydrogen_bonds_accepted": 0, "angle_from_the_leaving_atom": 109}, {"atoms": "Ge2–O3", "group": "OH", "length_ang": 1.83, "bond_order": 0.74, "charge": -0.89, "hydrogen_bonds_accepted": 0, "angle_from_the_leaving_atom": 110}, {"atoms": "Ge2–Si4", "group": "SiH₃", "length_ang": 2.398, "bond_order": 0.96, "charge": 0.44, "angle_from_the_leaving_atom": 123}], "highest_filled_eV": -9.511, "lowest_empty_eV": 0.824}, "etchant_with_its_waters": {"molecules": "F⁻ + 4 H₂O", "highest_filled_eV": -11.175, "imaginary_modes_counted_as_real_per_cm": ["52i", "10i"]}}, "mechanism": "associative: the centre takes a new group, and the bond breaks afterwards", "lowest_path_found": [{"point": "the reactants' complex", "molecules": "GeSi₂H₈O₂ + F⁻ + 4 H₂O", "free_energy_at_25_C_kJ_per_mol": {"ωB97M-V": 35.4, "PBE0-D3(BJ)": 29.2, "r²SCAN-D4": 24.7, "LC-ωPBE-D3(BJ)": 39.3, "ωB97M-V in C-PCM": 24.3}, "energy_without_thermal_terms_by_ωB97M-V_kJ_per_mol": -50.8, "centre": "Ge2", "centre's_charge": 0.83, "centre's_neighbours": [{"atoms": "Ge2–Si5", "group": "SiH₃, which leaves", "length_ang": 2.409, "bond_order": 0.93, "charge": 0.41}, {"atoms": "Ge2–O1", "group": "OH", "length_ang": 1.821, "bond_order": 0.76, "charge": -0.87, "hydrogen_bonds_accepted": 1, "angle_from_the_leaving_atom": 109}, {"atoms": "Ge2–O3", "group": "OH", "length_ang": 1.829, "bond_order": 0.74, "charge": -0.86, "hydrogen_bonds_accepted": 1, "angle_from_the_leaving_atom": 108}, {"atoms": "Ge2–Si4", "group": "SiH₃", "length_ang": 2.399, "bond_order": 0.96, "charge": 0.43, "angle_from_the_leaving_atom": 122}]}, {"point": "saddle 1", "what": "Between the two ends of its descents, Ge2–O6 forms, H20 moves from O6 to O9, H22 moves from O8 to F7 and H26 moves from O9 to O8.", "unstable_mode_per_cm": "843i", "that_mode_mostly_changes": ["O6–H20", "O9–H20"], "free_energy_at_25_C_kJ_per_mol": {"ωB97M-V": 104.6, "PBE0-D3(BJ)": 95.0, "r²SCAN-D4": 81.8, "LC-ωPBE-D3(BJ)": 107.0, "ωB97M-V in C-PCM": 91.0}, "energy_without_thermal_terms_by_ωB97M-V_kJ_per_mol": 31.6, "centre": "Ge2", "centre's_charge": 0.85, "centre's_neighbours": [{"atoms": "Ge2–Si5", "group": "SiH₃, which leaves", "length_ang": 2.399, "bond_order": 0.94, "charge": 0.41}, {"atoms": "Ge2–O1", "group": "OH", "length_ang": 1.835, "bond_order": 0.72, "charge": -0.85, "hydrogen_bonds_accepted": 1, "angle_from_the_leaving_atom": 112}, {"atoms": "Ge2–O3", "group": "OH", "length_ang": 1.853, "bond_order": 0.7, "charge": -0.91, "hydrogen_bonds_accepted": 0, "angle_from_the_leaving_atom": 108}, {"atoms": "Ge2–Si4", "group": "SiH₃", "length_ang": 2.395, "bond_order": 0.95, "charge": 0.42, "angle_from_the_leaving_atom": 122}, {"atoms": "Ge2–O6", "group": "OH", "length_ang": 2.782, "bond_order": 0.09, "charge": -0.86, "hydrogen_bonds_accepted": 2, "angle_from_the_leaving_atom": 74}], "other_changing_bonds": [{"atoms": "O6–H20", "length_ang": 1.233, "bond_order": 0.42}, {"atoms": "F7–H22", "length_ang": 1.092, "bond_order": 0.46}, {"atoms": "O8–H22", "length_ang": 1.272, "bond_order": 0.37}, {"atoms": "O8–H26", "length_ang": 1.032, "bond_order": 0.65}, {"atoms": "O9–H20", "length_ang": 1.195, "bond_order": 0.45}, {"atoms": "O9–H26", "length_ang": 1.534, "bond_order": 0.2}]}, {"point": "intermediate 1", "what": "an adduct", "molecules": "GeSi₂H₉O₃⁻ + HF + 3 H₂O", "free_energy_at_25_C_kJ_per_mol": {"ωB97M-V": 96.0, "PBE0-D3(BJ)": 90.8, "r²SCAN-D4": 80.5, "LC-ωPBE-D3(BJ)": 102.2, "ωB97M-V in C-PCM": 82.9}, "energy_without_thermal_terms_by_ωB97M-V_kJ_per_mol": 13.9, "centre": "Ge2", "centre's_charge": 0.87, "centre's_neighbours": [{"atoms": "Ge2–Si5", "group": "SiH₃, which leaves", "length_ang": 2.401, "bond_order": 0.93, "charge": 0.38}, {"atoms": "Ge2–O1", "group": "OH", "length_ang": 2.039, "bond_order": 0.44, "charge": -0.93, "hydrogen_bonds_accepted": 1, "angle_from_the_leaving_atom": 91}, {"atoms": "Ge2–O3", "group": "OH", "length_ang": 1.866, "bond_order": 0.65, "charge": -0.84, "hydrogen_bonds_accepted": 1, "angle_from_the_leaving_atom": 120}, {"atoms": "Ge2–Si4", "group": "SiH₃", "length_ang": 2.4, "bond_order": 0.93, "charge": 0.39, "angle_from_the_leaving_atom": 126}, {"atoms": "Ge2–O6", "group": "OH", "length_ang": 1.99, "bond_order": 0.5, "charge": -0.9, "hydrogen_bonds_accepted": 1, "angle_from_the_leaving_atom": 91}]}, {"point": "saddle 2", "what": "Between the two ends of its descents, Ge2–Si5 breaks.", "unstable_mode_per_cm": "57i", "that_mode_mostly_changes": ["Ge2–Si5"], "free_energy_at_25_C_kJ_per_mol": {"ωB97M-V": 150.6, "PBE0-D3(BJ)": 143.9, "r²SCAN-D4": 140.4, "LC-ωPBE-D3(BJ)": 167.6, "ωB97M-V in C-PCM": 134.0}, "energy_without_thermal_terms_by_ωB97M-V_kJ_per_mol": 69.0, "centre": "Ge2", "centre's_charge": 1.24, "centre's_neighbours": [{"atoms": "Ge2–Si5", "group": "SiH₃, which leaves", "length_ang": 3.302, "bond_order": 0.21, "charge": -0.26}, {"atoms": "Ge2–O1", "group": "OH", "length_ang": 1.809, "bond_order": 0.75, "charge": -0.91, "hydrogen_bonds_accepted": 0, "angle_from_the_leaving_atom": 177}, {"atoms": "Ge2–O3", "group": "OH", "length_ang": 1.835, "bond_order": 0.68, "charge": -0.83, "hydrogen_bonds_accepted": 1, "angle_from_the_leaving_atom": 79}, {"atoms": "Ge2–Si4", "group": "SiH₃", "length_ang": 2.377, "bond_order": 0.93, "charge": 0.43, "angle_from_the_leaving_atom": 77}, {"atoms": "Ge2–O10", "group": "OH", "length_ang": 1.83, "bond_order": 0.69, "charge": -0.84, "hydrogen_bonds_accepted": 1, "angle_from_the_leaving_atom": 79}]}, {"point": "intermediate 2", "what": "an intermediate with the bond broken and a new group on the centre", "molecules": "GeSiH₆O₃ + SiH₃⁻ + HF + 3 H₂O", "free_energy_at_25_C_kJ_per_mol": {"ωB97M-V": 145.9, "PBE0-D3(BJ)": 139.8, "r²SCAN-D4": 134.4, "LC-ωPBE-D3(BJ)": 162.7, "ωB97M-V in C-PCM": 130.7}, "energy_without_thermal_terms_by_ωB97M-V_kJ_per_mol": 70.7, "centre": "Ge2", "centre's_charge": 1.3, "centre's_neighbours": [{"atoms": "Ge2–Si5", "group": "SiH₃, which leaves", "length_ang": 4.147, "bond_order": 0, "charge": -0.28}, {"atoms": "Ge2–O1", "group": "OH", "length_ang": 1.789, "bond_order": 0.81, "charge": -0.9, "hydrogen_bonds_accepted": 0, "angle_from_the_leaving_atom": 142}, {"atoms": "Ge2–O3", "group": "OH", "length_ang": 1.797, "bond_order": 0.76, "charge": -0.85, "hydrogen_bonds_accepted": 1, "angle_from_the_leaving_atom": 50}, {"atoms": "Ge2–Si4", "group": "SiH₃", "length_ang": 2.391, "bond_order": 0.92, "charge": 0.42, "angle_from_the_leaving_atom": 68}, {"atoms": "Ge2–O10", "group": "OH", "length_ang": 1.827, "bond_order": 0.69, "charge": -0.85, "hydrogen_bonds_accepted": 1, "angle_from_the_leaving_atom": 107}]}, {"point": "saddle 3", "what": "Between the two ends of its descents, H23 moves from F7 to O9 and H24 moves from O9 to Si5.", "unstable_mode_per_cm": "720i", "that_mode_mostly_changes": ["Si5–H24", "O9–H24"], "free_energy_at_25_C_kJ_per_mol": {"ωB97M-V": 142.5, "PBE0-D3(BJ)": 131.5, "r²SCAN-D4": 121.7, "LC-ωPBE-D3(BJ)": 154.2, "ωB97M-V in C-PCM": 128.6}, "energy_without_thermal_terms_by_ωB97M-V_kJ_per_mol": 83.6, "note": "By ωB97M-V, with the thermal terms, it lies under a neighbouring minimum, and so is no barrier from that side.", "centre": "Ge2", "centre's_charge": 1.3, "centre's_neighbours": [{"atoms": "Ge2–Si5", "group": "SiH₃, which leaves", "length_ang": 4.32, "bond_order": 0, "charge": -0.11}, {"atoms": "Ge2–O1", "group": "OH", "length_ang": 1.812, "bond_order": 0.72, "charge": -0.86, "hydrogen_bonds_accepted": 1, "angle_from_the_leaving_atom": 92}, {"atoms": "Ge2–O3", "group": "OH", "length_ang": 1.782, "bond_order": 0.83, "charge": -0.89, "hydrogen_bonds_accepted": 0, "angle_from_the_leaving_atom": 79}, {"atoms": "Ge2–Si4", "group": "SiH₃", "length_ang": 2.391, "bond_order": 0.93, "charge": 0.43, "angle_from_the_leaving_atom": 146}, {"atoms": "Ge2–O9", "group": "OH", "length_ang": 1.817, "bond_order": 0.71, "charge": -0.82, "hydrogen_bonds_accepted": 1, "angle_from_the_leaving_atom": 38}], "other_changing_bonds": [{"atoms": "Si5–H24", "length_ang": 1.96, "bond_order": 0.42}, {"atoms": "F7–H23", "length_ang": 1.095, "bond_order": 0.45}, {"atoms": "O9–H23", "length_ang": 1.27, "bond_order": 0.37}, {"atoms": "O9–H24", "length_ang": 1.137, "bond_order": 0.5}], "other_imaginary_modes_counted_as_real_per_cm": ["4i"]}, {"point": "the products' complex", "molecules": "GeSiH₆O₃ + SiH₄ + F⁻ + 3 H₂O", "free_energy_at_25_C_kJ_per_mol": {"ωB97M-V": 6.8, "PBE0-D3(BJ)": 17.8, "r²SCAN-D4": 2.7, "LC-ωPBE-D3(BJ)": 17.5, "ωB97M-V in C-PCM": -0.9}, "energy_without_thermal_terms_by_ωB97M-V_kJ_per_mol": -67.8, "centre": "Ge2", "centre's_charge": 1.3, "centre's_neighbours": [{"atoms": "Ge2–Si5", "group": "SiH₄, which leaves", "length_ang": 4.222, "bond_order": 0, "charge": 0.58}, {"atoms": "Ge2–O1", "group": "OH", "length_ang": 1.827, "bond_order": 0.7, "charge": -0.86, "hydrogen_bonds_accepted": 1}, {"atoms": "Ge2–O3", "group": "OH", "length_ang": 1.788, "bond_order": 0.8, "charge": -0.9, "hydrogen_bonds_accepted": 0}, {"atoms": "Ge2–Si4", "group": "SiH₃", "length_ang": 2.392, "bond_order": 0.93, "charge": 0.43}, {"atoms": "Ge2–O9", "group": "OH", "length_ang": 1.786, "bond_order": 0.8, "charge": -0.91, "hydrogen_bonds_accepted": 0}], "imaginary_modes_counted_as_real_per_cm": ["54i"]}], "barrier": {"at_25_C_kJ_per_mol": {"ωB97M-V": 150.6, "PBE0-D3(BJ)": 143.9, "r²SCAN-D4": 140.4, "LC-ωPBE-D3(BJ)": 167.6, "ωB97M-V in C-PCM": 134.0}, "range_over_the_methods_kJ_per_mol": 33.6, "that_range_as_percent_of_ωB97M-V's_barrier": 22, "by_ωB97M-V_it_runs": "from the separate reactants to saddle 2", "its_parts_by_ωB97M-V_kJ_per_mol": {"energy_in_a_vacuum": -34.0, "the_continuum": 103.0, "zero_point_energy": 10.3, "thermal_enthalpy": -10.2, "minus_T_times_entropy": 81.5}, "the_same_rise_by_the_structures'_B3LYP-D4_kJ_per_mol": 163.7}, "rates": [{"celsius": 25, "barrier_by_ωB97M-V_kJ_per_mol": 150.6, "log10_of_the_rate_per_second_with_1_mol_per_L_of_etchant": {"ωB97M-V": -13.6, "PBE0-D3(BJ)": -12.4, "r²SCAN-D4": -11.8, "LC-ωPBE-D3(BJ)": -16.6, "ωB97M-V in C-PCM": -10.7}, "log10_of_the_dilute_rate_constant_from_the_separate_reactants_by_ωB97M-V_L_per_mol_s": -13.6}, {"celsius": 80, "barrier_by_ωB97M-V_kJ_per_mol": 164.5, "log10_of_the_rate_per_second_with_1_mol_per_L_of_etchant": {"ωB97M-V": -11.5, "PBE0-D3(BJ)": -10.5, "r²SCAN-D4": -10.0, "LC-ωPBE-D3(BJ)": -14.0, "ωB97M-V in C-PCM": -9.0}}], "net_reaction": {"about": "That bond's reaction with the neutral reagent, between separate molecules in the continuum with no explicit water, each at 1 mol/L but for water, which is pure. Against eight measured equilibria, ωB97M-V's net reactions are 28 kJ/mol (109%) too favourable for the four in which HF replaces a borate's OH, and 6 (47%) off on average for the rest.", "smiles": "O + [OH][Ge]([OH])([SiH3])[SiH3] >> [OH][Ge]([OH])([OH])[SiH3] + [SiH4]", "free_energy_at_25_C_kJ_per_mol": {"ωB97M-V": -41.9, "PBE0-D3(BJ)": -27.2, "r²SCAN-D4": -40.2, "LC-ωPBE-D3(BJ)": -33.3, "CCSD(T)": -37.3, "ωB97M-V in C-PCM": -43.0}, "energy_without_thermal_terms_by_ωB97M-V_kJ_per_mol": -25.1}, "other_saddles_or_held_points": {"about": "These are the structures' own B3LYP-D4 energies, with no thermal terms, above the reactants' complex. None is on the paths above.", "list": [{"between": ["the reactants' complex", "intermediate 2"], "is_a_saddle": true, "energy_kJ_per_mol": 146.8, "changing_bonds_ang": ["Ge–Si 3.35", "O–H 1.55", "O–H 1.02"]}, {"between": ["the reactants' complex", "the products' complex"], "is_a_saddle": true, "energy_kJ_per_mol": 154.0, "changing_bonds_ang": ["Ge–Si 3.29", "Si–H 2.59"]}]}, "starts_in_the_search": 8282, "series": ["Ge–SiH₃, with OH or SiH₃ on the centre, in which what changes is the number of SiH₃ groups on the centre", "Ge(SiH₃)–SiH₃, with H or OH on the centre, in which what changes is the number of OH groups on the centre", "Ge(SiH₃)–SiH₃, with OH or F on the centre, in which what changes is the number of F groups on the centre", "M(OH)₂ with two M′H₃ groups, one of which leaves, in which what changes is the elements M and M′", "Ge(SiH₃)(OH)₂–SiH₃ with each etchant"], "structures_ang": {"the separate cluster": ["O -0.869 -1.745 0.795", "Ge -0.064 -0.153 0.389", "O 0.074 0.758 1.970", "Si 2.197 -0.765 -0.128", "Si -1.464 1.079 -1.136", "H -1.830 -1.659 0.901", "H -0.764 1.171 2.234", "H 2.761 -1.532 1.010", "H 2.994 0.466 -0.354", "H 2.204 -1.599 -1.355", "H -0.835 2.392 -1.423", "H -1.609 0.303 -2.392", "H -2.795 1.282 -0.510"], "the reactants' complex": ["O 1.306 0.427 0.092", "Ge 0.328 0.002 -1.384", "O -1.376 -0.317 -0.802", "Si 0.198 2.028 -2.661", "Si 1.194 -2.044 -2.315", "O -1.114 -2.378 0.983", "F 1.084 -1.399 1.911", "O 0.187 2.267 1.823", "O 0.159 0.209 3.726", "O -2.316 1.903 0.586", "H -0.907 -3.208 0.529", "H -1.378 -1.097 -0.188", "H -0.110 3.159 -1.751", "H 1.500 2.267 -3.332", "H -0.869 1.896 -3.683", "H 1.193 -3.099 -1.270", "H 2.581 -1.822 -2.795", "H 0.341 -2.472 -3.453", "H -2.063 1.099 0.078", "H 0.502 -0.451 3.056", "H 0.126 1.645 2.585", "H -0.241 -2.056 1.356", "H 1.279 -0.309 0.774", "H -0.741 -0.085 3.931", "H -1.488 2.124 1.070", "H 0.626 1.713 1.134"], "saddle 1": ["O -1.268 -1.027 -0.312", "Ge -1.122 0.632 -1.080", "O -2.374 0.441 -2.433", "Si 0.877 0.865 -2.377", "Si -1.871 2.364 0.401", "O 0.808 0.802 0.916", "F 0.496 -3.261 2.175", "O 0.976 -2.553 -0.029", "O 2.663 -0.706 0.512", "O -0.743 -0.738 2.426", "H 1.131 1.671 1.192", "H -3.274 0.355 -2.082", "H 1.667 2.023 -1.891", "H 1.697 -0.368 -2.296", "H 0.514 1.100 -3.800", "H -3.141 2.949 -0.108", "H -0.848 3.438 0.451", "H -2.109 1.833 1.765", "H -0.272 -1.592 2.492", "H 1.790 0.088 0.698", "H 0.170 -2.031 -0.282", "H 0.722 -2.967 1.147", "H -1.259 -0.958 0.672", "H 3.166 -0.408 -0.259", "H -0.099 -0.113 1.981", "H 1.706 -1.839 0.119"], "intermediate 1": ["O -2.173 -0.726 -0.247", "Ge -0.775 0.476 0.624", "O -0.006 -1.150 1.120", "Si -2.409 1.297 2.180", "Si -0.242 1.456 -1.502", "O 0.808 1.356 1.451", "F 1.635 -2.314 -2.267", "O 2.290 -1.583 -0.106", "O 3.027 0.997 0.075", "O -1.184 -2.371 -2.159", "H -2.871 -0.197 -0.661", "H -0.618 -1.859 0.866", "H -2.854 0.177 3.055", "H -1.902 2.392 3.050", "H -3.599 1.801 1.443", "H -1.498 1.716 -2.255", "H 0.587 0.519 -2.303", "H 0.498 2.741 -1.379", "H 0.942 1.062 2.365", "H 2.217 1.183 0.648", "H 1.427 -1.461 0.395", "H -1.511 -1.748 -1.454", "H 3.792 1.166 0.645", "H 2.683 -0.668 -0.114", "H 1.949 -1.967 -1.312", "H -0.211 -2.292 -2.156"], "saddle 2": ["O 0.704 0.395 -2.059", "Ge -0.598 -0.276 -0.998", "O -0.853 1.172 0.100", "Si -2.385 -0.920 -2.426", "Si -2.864 -1.449 1.098", "O 1.217 1.827 1.686", "F 2.595 3.321 0.425", "O 2.459 -0.562 1.280", "O 3.217 0.934 -0.951", "O 0.372 -1.555 -0.118", "H 0.420 1.623 1.122", "H -1.616 1.002 0.679", "H -3.618 -0.256 -1.945", "H -2.123 -0.515 -3.836", "H -2.507 -2.394 -2.350", "H -3.484 -0.199 1.716", "H -4.152 -2.141 0.681", "H -2.615 -2.210 2.394", "H -0.265 -2.015 0.462", "H 1.713 0.970 1.702", "H 1.711 -1.031 0.823", "H 2.856 -1.198 1.894", "H 1.565 0.583 -1.616", "H 3.127 1.840 -0.597", "H 1.981 2.688 0.990", "H 3.140 0.365 -0.155"], "intermediate 2": ["O 0.517 0.742 -2.134", "Ge -0.333 -0.408 -1.060", "O -0.683 0.465 0.471", "Si -2.237 -1.362 -2.147", "Si -3.580 -0.666 1.505", "O 1.334 1.243 2.017", "F 1.942 3.354 1.079", "O 3.030 -0.436 0.691", "O 2.833 1.743 -1.052", "O 0.899 -1.634 -0.497", "H 0.529 0.950 1.502", "H -1.574 0.145 0.859", "H -3.259 -0.303 -2.301", "H -1.803 -1.861 -3.476", "H -2.737 -2.477 -1.313", "H -3.724 -2.142 1.871", "H -4.258 -0.096 2.749", "H -4.787 -0.584 0.574", "H 1.157 -2.247 -1.205", "H 2.039 0.621 1.708", "H 2.325 -0.992 0.270", "H 3.718 -1.044 1.000", "H 1.344 1.122 -1.733", "H 2.571 2.441 -0.420", "H 1.665 2.441 1.517", "H 3.076 0.986 -0.475"], "saddle 3": ["O -0.324 -1.289 -1.084", "Ge -0.699 -0.997 0.665", "O -2.271 -0.158 0.672", "Si -0.757 -2.988 1.989", "Si 0.574 3.125 0.440", "O 2.266 -2.191 -1.125", "F 2.807 -0.615 1.014", "O -2.481 1.912 -1.093", "O 0.581 0.141 1.270", "O -0.547 0.870 -2.725", "H 0.588 -1.671 -1.175", "H -2.331 0.607 0.039", "H 0.579 -3.622 1.895", "H -1.060 -2.614 3.391", "H -1.801 -3.890 1.449", "H -0.779 3.784 0.206", "H 1.201 4.186 1.325", "H 1.235 3.476 -0.880", "H 2.563 -1.681 -0.337", "H 2.338 -3.122 -0.864", "H -1.800 1.617 -1.750", "H -2.067 2.671 -0.644", "H 1.780 -0.258 1.147", "H 0.545 1.234 0.959", "H -0.403 0.078 -2.145", "H 0.264 1.394 -2.638"], "the products' complex": ["O -1.158 -1.901 -1.615", "Ge -0.558 -1.387 0.033", "O -1.672 -0.048 0.437", "Si -0.653 -3.122 1.677", "Si 1.331 0.952 2.997", "O 0.810 3.029 -0.955", "F 1.614 0.846 -2.065", "O -1.721 1.960 -1.411", "O 1.123 -0.814 -0.156", "O -0.609 0.265 -3.327", "H -0.695 -2.690 -1.941", "H -1.684 0.688 -0.233", "H -0.199 -4.379 1.036", "H 0.238 -2.764 2.805", "H -2.055 -3.253 2.138", "H 2.559 0.166 2.726", "H 1.123 1.950 1.922", "H 1.482 1.661 4.294", "H 1.031 2.963 -0.013", "H 1.185 2.197 -1.368", "H -1.450 1.409 -2.183", "H -0.896 2.453 -1.191", "H 1.281 -0.165 -0.908", "H 0.161 0.045 3.073", "H -0.863 -0.553 -2.846", "H 0.274 0.492 -2.927"]}, "run_times": ["search by a learned potential (OrbMol-v2) plus a model of solvation (26 atoms): 1,223 s on 32 vCPUs (AMD EPYC).", "convergence of saddles, with the descents to their ends, by B3LYP-D4 in C-PCM water, in PySCF, 5 runs (26 atoms): 646 to 1,058 s each on 8 vCPUs (AMD EPYC).", "relaxation of the lowest candidates by B3LYP-D4 in C-PCM water, in PySCF, 4 runs (26 atoms): 344 to 537 s each on 8 vCPUs (AMD EPYC).", "vibrations by B3LYP-D4 in C-PCM water, in PySCF, 8 runs (13 to 26 atoms): 110 to 1,336 s each on 16 vCPUs (AMD EPYC, Intel Xeon).", "def2-TZVPD single points in PySCF, in four functionals in SMD water, and in ωB97M-V also in C-PCM and a vacuum, 14 runs (3 to 26 atoms): 18 to 1,467 s each on 4 vCPUs (AMD EPYC, Intel Xeon).", "search by a learned potential (OrbMol-v2) plus a model of solvation, 3 runs (11 to 13 atoms): 35 to 417 s each on 16 vCPUs (AMD EPYC).", "relaxation of the lowest candidates by B3LYP-D4 in C-PCM water, in PySCF, 5 runs (3 to 13 atoms): 15 to 128 s each on 4 vCPUs (AMD EPYC).", "vibrations by B3LYP-D4 in C-PCM water, in PySCF, 4 runs (3 to 13 atoms): 7 to 236 s each on 4 vCPUs (AMD EPYC).", "search by a learned potential (OrbMol-v2) plus a model of solvation, 2 runs (3 to 5 atoms): 10 to 16 s each on 4 vCPUs (AMD EPYC)."]}